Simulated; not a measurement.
{"series": "XPS lines: Ti in place of the oxide's cation at the interface, for amorphous SiO₂ between electrodes, by the electrode", "what_changes": "the electrode. The atom with the hole differs too, as each member says", "about": "These values are gathered from the members' own records, and the series may have further members that aren't given here. A pair of members is compared in the methods that have both. The methods disagree on it if two put it in opposite orders, each by more than any stated margin, and it's otherwise too close to tell if one is within that margin. Signs are counted likewise. A percentage is null where the mean size is within the margin. Agreement between methods doesn't show that they're right.", "quantities": [{"quantity": "the change that the defect makes in an atom's O 1s binding energy, in eV", "methods_and_checks": ["XPS binding energies by ΔSCF in VASP 6.6.1, with plane waves to 420 eV and PAW potentials, in the meta-GGA r²SCAN, the meta-GGA LAK and the GGA PBEsol, each self-consistent. A binding energy is the total energy with one core electron taken from one atom, less the ground state's, with the atoms held. The valence electrons relax about the hole. The hole is spherical and has no spin, and the other core electrons are frozen, so there are no multiplets, spin–orbit splittings, satellites or widths. The structures were relaxed beforehand in our DFT code's r²SCAN. The runs have the one k-point (¼, ¼, 0), 0.2 eV of Gaussian smearing and no spin. The electron goes to the Fermi level, so the cell stays neutral. The hole's periodic images are removed by this study's own model of a Gaussian charge between grounded plates, with the oxide's calculated optical permittivity. The metal's electrons screen the hole, partly on its own atom, whose gain is counted in the bands within about 1 eV of the Fermi level. Holes are made only in the metal and within about 5.5 Å of it, since in so small a cell a further one and its images can pull the oxide's conduction band down to the Fermi level. The defect has the lowest form that a search found near its site, from starts that were built by rule or proposed by learned potentials. It's named as it was built, and its bonds show what it became. Only a few of the added and near atoms have a hole. Most near ones were picked for a bond to an added atom or for the largest change of their potential in our DFT code, so they aren't typical. The Fermi level sets its charge. Its own images are removed by that model too, with the static permittivity and a charge that is fitted to the far atoms' levels. Each binding energy is calculated as a difference from the same line in a gas, and put on an absolute scale by the measured O 1s at 539.9 eV in H₂O (as given in Huang, J. Chem. Theory Comput., 20, 7990, 2024). A shift uses no measured value. Against measurements, this study's HSE06 values (r²SCAN's at metals) were off on average by 0.32 eV (28.4%) in 55 shifts of atoms at interfaces or defects (with the right sign in 50 of the 51 of 0.3 eV or more), 0.33 eV (12.1%) in 16 shifts between layers (with the right sign in 16 of the 16 of 0.3 eV or more) and 0.42 eV (42% of a typical shift of 1 eV) in 38 lines counted from another element's or from a metal's Fermi level. Our marks are 25% with nine right signs in ten for each of the first two groups, and 0.5 eV for the third. By those, the first misses. Without GeO₂'s values, whose miss led us to change Ge's PAW file, the first group was 0.29 eV (26.6%) off, and the first misses. 49 more measured values have no calculated one. A measured peak's assignment to a bonding is itself often inferred, and some were measured on another shell, as Ga's and Ge's 3d. Of the shifts in the first two groups, O's 12 were 0.50 eV (32.1%) off. As a test of the frozen core, HSE06's shifts between gas molecules were set against all-electron ΔSCF in PySCF: O 1s was, on average over 15 shifts, 0.02 eV (1%) off. Each value is one atom's, in one small model, and atoms of one bonding differ by a few tenths of an eV in a glass. The core is frozen but for the hole."], "members": [{"member": "Mo(110) with 1.8 more O per nm²: Ti in place of Si (built at Si175), 2.5 Å into the amorphous SiO₂ from the electrode's outer plane at interface 1: O190, bonded to the added Ti, with bonds to one Si and one Ti", "note": "With the defect, 13 bonds beyond the defect's own atoms have formed or broken, so the changes include a rearrangement of the stack. In r²SCAN and PBEsol the far atoms' levels show under 40% of the charge of the hole on O190 with the defect, so its line is less sure.", "r²SCAN": -1.69, "LAK": -1.74, "PBEsol": -1.59}, {"member": "Ru(0001) with 1.1 more O per nm²: Ti in place of Si (built at Si127), 2.6 Å into the amorphous SiO₂ from the electrode's outer plane at interface 1: O139, bonded to the added Ti, with bonds to one Si and one Ti", "r²SCAN": -1.35, "LAK": -1.35, "PBEsol": -1.31}, {"member": "Ru(0001) with 1.1 more O per nm²: Ti in place of Si (built at Si127), 2.6 Å into the amorphous SiO₂ from the electrode's outer plane at interface 1: O184, bonded to the added Ti, with bonds to one Si and one Ti", "r²SCAN": -1.35, "LAK": -1.34, "PBEsol": -1.3}, {"member": "TiN(001) with 1.7 more O per nm²: Ti in place of Si (built at Si259), 2.1 Å into the amorphous SiO₂ from the electrode's outer plane at interface 1: O142, bonded to the added Ti, with bonds to one Si and one Ti", "r²SCAN": -2.17, "LAK": -2.2, "PBEsol": -2.0}], "agreement": {"margin": 0.1, "all methods": {"on_each_member's_sign": {"agree": 4, "disagree": 0}, "on_each_pair's_order": {"agree": 5, "disagree": 0, "too_close_to_tell": 1}}, "LAK against r²SCAN": {"on_each_member's_sign": {"agree": 4, "disagree": 0}, "on_each_pair's_order": {"agree": 5, "disagree": 0, "too_close_to_tell": 1}, "mean_difference": -0.0175, "mean_absolute_difference_as_percent_of_the_mean_size": 1.4, "mean_absolute_difference_in_changes_between_members_as_percent_of_their_mean_size": 7.5}, "PBEsol against r²SCAN": {"on_each_member's_sign": {"agree": 4, "disagree": 0}, "on_each_pair's_order": {"agree": 5, "disagree": 0, "too_close_to_tell": 1}, "mean_difference": 0.09, "mean_absolute_difference_as_percent_of_the_mean_size": 5.5, "mean_absolute_difference_in_changes_between_members_as_percent_of_their_mean_size": 15.7}}}, {"quantity": "the added atom's Ti 2p₃/₂ binding energy from the Fermi level, in eV", "methods_and_checks": ["XPS binding energies by ΔSCF in VASP 6.6.1, with plane waves to 420 eV and PAW potentials, in the meta-GGA r²SCAN, the meta-GGA LAK and the GGA PBEsol, each self-consistent. A binding energy is the total energy with one core electron taken from one atom, less the ground state's, with the atoms held. The valence electrons relax about the hole. The hole is spherical and has no spin, and the other core electrons are frozen, so there are no multiplets, spin–orbit splittings, satellites or widths. The structures were relaxed beforehand in our DFT code's r²SCAN. The runs have the one k-point (¼, ¼, 0), 0.2 eV of Gaussian smearing and no spin. The electron goes to the Fermi level, so the cell stays neutral. The hole's periodic images are removed by this study's own model of a Gaussian charge between grounded plates, with the oxide's calculated optical permittivity. The metal's electrons screen the hole, partly on its own atom, whose gain is counted in the bands within about 1 eV of the Fermi level. Holes are made only in the metal and within about 5.5 Å of it, since in so small a cell a further one and its images can pull the oxide's conduction band down to the Fermi level. The defect has the lowest form that a search found near its site, from starts that were built by rule or proposed by learned potentials. It's named as it was built, and its bonds show what it became. Only a few of the added and near atoms have a hole. Most near ones were picked for a bond to an added atom or for the largest change of their potential in our DFT code, so they aren't typical. The Fermi level sets its charge. Its own images are removed by that model too, with the static permittivity and a charge that is fitted to the far atoms' levels. Each binding energy is calculated as a difference from the same line in a gas, and put on an absolute scale by the measured Ti 2p₃/₂ at 465.4 eV in TiCl₄ (as given in Kahk, Faraday Discuss., 236, 364, 2022). A shift uses no measured value. Against measurements, this study's HSE06 values (r²SCAN's at metals) were off on average by 0.32 eV (28.4%) in 55 shifts of atoms at interfaces or defects (with the right sign in 50 of the 51 of 0.3 eV or more), 0.33 eV (12.1%) in 16 shifts between layers (with the right sign in 16 of the 16 of 0.3 eV or more) and 0.42 eV (42% of a typical shift of 1 eV) in 38 lines counted from another element's or from a metal's Fermi level. Our marks are 25% with nine right signs in ten for each of the first two groups, and 0.5 eV for the third. By those, the first misses. Without GeO₂'s values, whose miss led us to change Ge's PAW file, the first group was 0.29 eV (26.6%) off, and the first misses. 49 more measured values have no calculated one. A measured peak's assignment to a bonding is itself often inferred, and some were measured on another shell, as Ga's and Ge's 3d. As a test of the frozen core, HSE06's shifts between gas molecules were set against all-electron ΔSCF in PySCF: Ti 2p was, in one shift, 0.29 eV (7%) too large. Each value is one atom's, in one small model, and atoms of one bonding differ by a few tenths of an eV in a glass. The core is frozen but for the hole."], "members": [{"member": "Mo(110) with 1.8 more O per nm²: Ti in place of Si (built at Si175), 2.5 Å into the amorphous SiO₂ from the electrode's outer plane at interface 1: Ti211, added, with bonds to three O and two Mo", "note": "With the defect, 13 bonds beyond the defect's own atoms have formed or broken, so the changes include a rearrangement of the stack. In r²SCAN, LAK and PBEsol the hole on Ti211 with the defect takes much of an electron from the metal, so its line is a well-screened state's, up to about 1 eV under the poorly screened one.", "r²SCAN": 455.41, "LAK": 455.32, "PBEsol": 455.72}, {"member": "Ru(0001) with 1.1 more O per nm²: Ti in place of Si (built at Si127), 2.6 Å into the amorphous SiO₂ from the electrode's outer plane at interface 1: Ti186, added, with bonds to four O", "note": "In r²SCAN, LAK and PBEsol the hole on Ti186 with the defect takes much of an electron from the metal, so its line is a well-screened state's, up to about 1 eV under the poorly screened one.", "r²SCAN": 456.3, "LAK": 456.23, "PBEsol": 456.53}, {"member": "TiN(001) with 1.7 more O per nm²: Ti in place of Si (built at Si259), 2.1 Å into the amorphous SiO₂ from the electrode's outer plane at interface 1: Ti267, added, with bonds to four O and one N", "note": "In r²SCAN, LAK and PBEsol the hole on Ti267 with the defect takes much of an electron from the metal, so its line is a well-screened state's, up to about 1 eV under the poorly screened one.", "r²SCAN": 456.01, "LAK": 455.91, "PBEsol": 456.33}], "agreement": {"margin": 0.1, "all methods": {"on_each_member's_sign": {"agree": 3, "disagree": 0}, "on_each_pair's_order": {"agree": 3, "disagree": 0}}, "LAK against r²SCAN": {"on_each_member's_sign": {"agree": 3, "disagree": 0}, "on_each_pair's_order": {"agree": 3, "disagree": 0}, "mean_difference": -0.0867, "mean_absolute_difference_as_percent_of_the_mean_size": 0.0, "mean_absolute_difference_in_changes_between_members_as_percent_of_their_mean_size": 3.4}, "PBEsol against r²SCAN": {"on_each_member's_sign": {"agree": 3, "disagree": 0}, "on_each_pair's_order": {"agree": 3, "disagree": 0}, "mean_difference": 0.287, "mean_absolute_difference_as_percent_of_the_mean_size": 0.1, "mean_absolute_difference_in_changes_between_members_as_percent_of_their_mean_size": 10.1}}}]}